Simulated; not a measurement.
{"formula": "C11H10ClCuN3O2", "space_group": "P-1", "property": "electric field gradients and quadrupole couplings", "method": {"name": "r²SCAN+rVV10", "program": "dft", "known_error": "In our tests on 74 crystals, none a known magnet or with a U, 83 quadrupole couplings lay typically 10% from the measured ones, but small ones can be far off, and in four salts with nearly degenerate d orbitals Fe's Mössbauer splittings were mostly 1.6 to 3 times too large."}, "notes": ["The gradients are for atoms at rest. Vzz is the tensor's principal value of largest size. A coupling is the size of eQVzz/h, for the isotope's tabulated quadrupole moment Q (Stone, IAEA, INDC(NDS)-0833, 2021). A site's number counts its element's sites in the structure's order.", "The gradients are those of the magnetic state, whose order, uneven filling of the orbitals or slight distortion can give a site a gradient or an asymmetry that the structure's symmetry forbids. Where it makes a site's atoms differ, the largest is given. An NQR line leaves out the hyperfine field of that order, which would split it.", "Our tests had no ²H, and no ¹⁴N in a molecule. Where water or a CH₃, NH₃ or NH₄ group turns, a measured coupling is an average, and can be far smaller.", "The remaining notes are on the crystal's structure and ground state.", "r²SCAN binds monovalent Cu in oxides too weakly against divalent Cu and the metal, by about 0.1 eV for each Cu atom in our test against measurement. So it makes Cu₂O unstable against CuO and Cu, though the real one is stable. r²SCAN binds monovalent Cu in halides too weakly against divalent Cu and the metal, by 0.3 to 0.5 eV for each Cu atom in our tests against measurement. So it makes the real CuCl, CuBr and CuI unstable, and halides with less Cu too stable.", "Without a U, the gap in r²SCAN+rVV10 of a compound with moments on an open d shell can be several times too narrow.", "r²SCAN+rVV10 can choose the wrong magnetic order, or give one to a crystal that really has none."], "caution": "Some of these results are doubtful; see the notes after them.", "structure": {"cell": {"a": 6.991, "b": 8.94, "c": 9.655, "alpha": 72.07, "beta": 82.18, "gamma": 74.12}, "sites": [["Cu", "2i", 0.1464, 0.1932, 0.2803], ["C", "2i", 0.0105, 0.2875, 0.538], ["C", "2i", 0.0132, 0.7147, 0.3178], ["C", "2i", 0.0825, 0.1451, 0.7845], ["C", "2i", 0.0936, 0.6385, 0.8917], ["C", "2i", 0.1979, 0.0161, 0.7384], ["C", "2i", 0.2165, 0.0274, 0.5889], ["C", "2i", 0.356, 0.9343, 0.1653], ["C", "2i", 0.3766, 0.8639, 0.4157], ["C", "2i", 0.4595, 0.3303, 0.7143], ["C", "2i", 0.4692, 0.7849, 0.1569], ["C", "2i", 0.4949, 0.709, 0.4151], ["O", "2i", 0.0445, 0.2513, 0.075], ["O", "2i", 0.1016, 0.6223, 0.7652], ["N", "2i", 0.1228, 0.1614, 0.4908], ["N", "2i", 0.3093, 0.9748, 0.2919], ["N", "2i", 0.3346, 0.8963, 0.5479], ["H", "2i", 0.0609, 0.6085, 0.5467], ["H", "2i", 0.0658, 0.1404, 0.8988], ["H", "2i", 0.1056, 0.6108, 0.2853], ["H", "2i", 0.2038, 0.5584, 0.9704], ["H", "2i", 0.277, 0.9056, 0.8132], ["H", "2i", 0.2974, 0.0294, 0.0698], ["H", "2i", 0.3678, 0.4485, 0.7175], ["H", "2i", 0.4065, 0.805, 0.6326], ["H", "2i", 0.4516, 0.375, 0.4821], ["H", "2i", 0.5016, 0.7573, 0.0531], ["Cl", "2i", 0.3958, 0.3556, 0.2021]], "relaxed_in": "r²SCAN+rVV10", "starting_structure": "a measured one from the Crystallography Open Database"}, "values": {"sites": {"Cu": {"Vzz_1e21_V_per_m2": -15.0, "asymmetry": 0.15, "Vzz_axis": "at 82° to its shortest bond (to N)", "isotope": "63Cu", "quadrupole_coupling_size_MHz": 79.9, "highest_NQR_line_MHz": 40.1}, "C1": {"Vzz_1e21_V_per_m2": -3.15, "asymmetry": 0.8}, "C2": {"Vzz_1e21_V_per_m2": 2.71, "asymmetry": 0.09}, "C3": {"Vzz_1e21_V_per_m2": 4.17, "asymmetry": 0.08}, "C4": {"Vzz_1e21_V_per_m2": 4.31, "asymmetry": 0.6}, "C5": {"Vzz_1e21_V_per_m2": 2.14, "asymmetry": 0.61}, "C6": {"Vzz_1e21_V_per_m2": -2.3, "asymmetry": 0.47}, "C7": {"Vzz_1e21_V_per_m2": -3.11, "asymmetry": 0.82}, "C8": {"Vzz_1e21_V_per_m2": -2.33, "asymmetry": 0.48}, "C9": {"Vzz_1e21_V_per_m2": 4.35, "asymmetry": 0.13}, "C10": {"Vzz_1e21_V_per_m2": 2.67, "asymmetry": 0.06}, "C11": {"Vzz_1e21_V_per_m2": 2.13, "asymmetry": 0.63}, "O1": {"Vzz_1e21_V_per_m2": -7.88, "asymmetry": 0.92, "isotope": "17O", "quadrupole_coupling_size_MHz": 4.88, "highest_NQR_line_MHz": 1.31}, "O2": {"Vzz_1e21_V_per_m2": 7.56, "asymmetry": 1.0, "isotope": "17O", "quadrupole_coupling_size_MHz": 4.68, "highest_NQR_line_MHz": 1.24}, "N1": {"Vzz_1e21_V_per_m2": -4.5, "asymmetry": 0.65, "isotope": "14N", "quadrupole_coupling_size_MHz": 2.22, "highest_NQR_line_MHz": 2.03}, "N2": {"Vzz_1e21_V_per_m2": -4.46, "asymmetry": 0.69, "isotope": "14N", "quadrupole_coupling_size_MHz": 2.21, "highest_NQR_line_MHz": 2.03}, "N3": {"Vzz_1e21_V_per_m2": -7.43, "asymmetry": 0.54, "isotope": "14N", "quadrupole_coupling_size_MHz": 3.67, "highest_NQR_line_MHz": 3.25}, "H1": {"Vzz_1e21_V_per_m2": 2.78, "asymmetry": 0.08, "isotope": "2H", "quadrupole_coupling_size_MHz": 0.192, "highest_NQR_line_MHz": 0.148}, "H2": {"Vzz_1e21_V_per_m2": 2.75, "asymmetry": 0.04, "isotope": "2H", "quadrupole_coupling_size_MHz": 0.19, "highest_NQR_line_MHz": 0.145}, "H3": {"Vzz_1e21_V_per_m2": 2.76, "asymmetry": 0.07, "isotope": "2H", "quadrupole_coupling_size_MHz": 0.191, "highest_NQR_line_MHz": 0.146}, "H4": {"Vzz_1e21_V_per_m2": 2.45, "asymmetry": 0.04, "isotope": "2H", "quadrupole_coupling_size_MHz": 0.17, "highest_NQR_line_MHz": 0.129}, "H5": {"Vzz_1e21_V_per_m2": 2.79, "asymmetry": 0.09, "isotope": "2H", "quadrupole_coupling_size_MHz": 0.193, "highest_NQR_line_MHz": 0.149}, "H6": {"Vzz_1e21_V_per_m2": 2.81, "asymmetry": 0.08, "isotope": "2H", "quadrupole_coupling_size_MHz": 0.194, "highest_NQR_line_MHz": 0.149}, "H7": {"Vzz_1e21_V_per_m2": 2.71, "asymmetry": 0.06, "isotope": "2H", "quadrupole_coupling_size_MHz": 0.187, "highest_NQR_line_MHz": 0.143}, "H8": {"Vzz_1e21_V_per_m2": 2.71, "asymmetry": 0.27, "isotope": "2H", "quadrupole_coupling_size_MHz": 0.187, "highest_NQR_line_MHz": 0.153}, "H9": {"Vzz_1e21_V_per_m2": 2.78, "asymmetry": 0.09, "isotope": "2H", "quadrupole_coupling_size_MHz": 0.192, "highest_NQR_line_MHz": 0.148}, "H10": {"Vzz_1e21_V_per_m2": 2.77, "asymmetry": 0.07, "isotope": "2H", "quadrupole_coupling_size_MHz": 0.191, "highest_NQR_line_MHz": 0.147}, "Cl": {"Vzz_1e21_V_per_m2": 3.91, "asymmetry": 0.5, "isotope": "35Cl", "quadrupole_coupling_size_MHz": 7.73, "highest_NQR_line_MHz": 4.02}}}, "ground_state": {"method": "r²SCAN+rVV10", "program": "dft", "energy_above_hull_meV_per_atom": 224, "magnetic_order": "ferromagnetic", "kind_of_order_is_decided_in_this_method": false}, "notes_on_the_results": {"notes": ["By Löwdin's projections, Cu's d orbitals hold 9.32 electrons, and dxy + dx²−y² − (dxz + dyz)/2 − dz² is −0.57, with z along the axis of Vzz. These counts move charge from anions to cations, so they compare only between sites with like neighbours, and to about 0.03 electron. A positive imbalance makes Vzz more positive, but uneven p orbitals, which aren't counted, often outweigh it.", "Where the asymmetry is near 1, Vzz's sign and axis say little.", "The remaining notes are on the crystal's structure and ground state.", "Its volume ends 7% smaller than in the measured structure from which it began. The calculation leaves out thermal and zero-point expansion.", "The magnetic order is undecided, since the lowest states are too close to rank with confidence.", "The gap depends on the order: in r²SCAN+rVV10 and on the same k-points, another state, with opposed spins and no net moment, has a gap that is 0.07 eV wider."]}, "run_times": {"this_property": ["r²SCAN+rVV10 single point with electric field gradients (56 atoms, 80 k-points, spin-polarised): 87 s on 16 vCPUs (AMD EPYC).", "r²SCAN+rVV10 single point (56 atoms, 80 k-points, spin-polarised): 1.7 min on 16 vCPUs (AMD EPYC).", "Together these used 50 vCPU-minutes."]}}